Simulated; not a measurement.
{"formula": "ScTaRu2", "space_group": "P4/mmm", "property": "electric field gradients and quadrupole couplings", "method": {"name": "r²SCAN", "program": "dft", "known_error": "In our tests on 74 crystals, 83 quadrupole couplings of various elements lay typically 10% from the measured ones, and within 25% four times in five, though small ones can be far off."}, "notes": ["The gradients are for atoms at rest. Vzz is the tensor's principal value of largest size. A coupling is the size of eQVzz/h, for the isotope's tabulated quadrupole moment Q (Stone, IAEA, INDC(NDS)-0833, 2021).", "Spin–orbit coupling is left out, which can move the gradients at and beside Ta. In our tests it moved some heavy elements' by next to nothing, and Bi's in Bi₂Se₃ by over half."], "caution": "Some of these results are doubtful; see the notes after them.", "structure": {"cell": {"a": 3.165, "c": 6.397}, "sites": [["Sc", "1a", 0, 0, 0], ["Ta", "1b", 0, 0, 0.5], ["Ru", "2h", 0.5, 0.5, 0.2623]], "relaxed_in": "r²SCAN", "starting_structure": "a calculated one from the Open Quantum Materials Database"}, "values": {"sites": {"Sc": {"Vzz_1e21_V_per_m2": -0.05, "asymmetry": 0.0, "Vzz_axis": "along c", "isotope": "45Sc", "quadrupole_coupling_size_MHz": 0.251, "highest_NQR_line_MHz": 0.054}, "Ta": {"Vzz_1e21_V_per_m2": 0.16, "asymmetry": 0.0, "isotope": "181Ta", "quadrupole_coupling_size_MHz": 12.6, "highest_NQR_line_MHz": 2.71}, "Ru": {"Vzz_1e21_V_per_m2": 0.64, "asymmetry": 0.0, "isotope": "101Ru", "quadrupole_coupling_size_MHz": 7.08, "highest_NQR_line_MHz": 2.12}}}, "ground_state": {"method": "r²SCAN", "program": "dft", "energy_above_hull_meV_per_atom": 0, "magnetic_order": "none"}, "notes_on_the_results": {"notes": ["At Sc, a coarser mesh of k-points changes the gradient by 21%.", "At Ta and Ru, a coarser mesh of k-points may change the gradient by up to a quarter, or by 0.04 × 10²¹ V/m² where it is small."]}, "run_times": {"this_property": ["r²SCAN single point with electric field gradients (4 atoms, 15,000 k-points): 14 s on 16 vCPUs (AMD EPYC).", "r²SCAN single point with electric field gradients (4 atoms, 5,832 k-points): 23 s on 4 vCPUs (AMD EPYC).", "Together these used 5.3 vCPU-minutes."]}}